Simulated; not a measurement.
{"formula": "ZnFeP2O7", "space_group": "P2_1/c", "property": "relaxed structure and formation energy", "method": {"name": "r²SCAN+U (U = 2.5 eV on Fe)", "program": "dft", "known_error": "On oxides and halides with a U in our tests, it missed measured formation enthalpies by 0.03 eV per atom and volumes by 1% on average. Its competing phases and elements may have used any of our builds. Put on one zero, their energies agreed within 0.13 meV per atom in nine of ten, but about one magnetic run in fifty ended in another state."}, "notes": ["A learned potential took the relaxation's first steps, and DFT finished it. No distortion of lower symmetry was looked for, except any that an order of spins or orbitals brings, so the crystal may be unstable against one.", "The hull is built from a list of measured and predicted phases of these elements, in the same method. Most of those were relaxed by a learned potential and then loosely by DFT, which in a few left the potential's cell as it was.", "The energies of the metals with a U, and of O₂, F₂ and Cl₂, each have a shift that is fitted to measured formation enthalpies.", "A label such as P1 counts that element's sites, in the structure's order.", "The formation energy is relative to hcp Zn, Fe's fitted energy, black P (measured enthalpies usually start from red P or else from white P, which lies higher) and O₂'s fitted energy.", "The relaxed crystal is itself among the listed phases, one from the Materials Project.", "In our tests on oxides, the gap in r²SCAN with a U missed measured ones by 0.5 eV on average, and was about as often too wide as too narrow.", "r²SCAN+U can choose the wrong magnetic order, or give one to a crystal that really has none."], "caution": "Some of these results are doubtful; see the notes after them.", "values": {"formation_energy_eV_per_atom": -2.254, "energy_above_hull_meV_per_atom": 2, "band_gap_eV": 3.26, "gap_is_direct": false, "least_direct_gap_eV": 3.3, "density_g_per_cm3": 3.98, "volume_Å3_per_atom": 11.18, "magnetic_order": "antiferromagnetic", "kind_of_order_is_decided_in_this_method": true, "net_moment_μB_per_formula_unit": 0.0, "dimensions_of_bonding": 3, "is_polar": false, "nearest_neighbours_Å": {"P–O": 1.5, "Zn–O": 1.95, "Fe–O": 2.04}, "neighbours": {"Zn": "5 O at 1.95 to 2.10 Å", "Fe": "6 O at 2.04 to 2.22 Å", "P1 and P2": "4 O at 1.50 to 1.61 Å", "O1, O2, O3 and O5": "1 P at 1.52 to 1.53 Å, 1 Zn at 2.03 to 2.10 Å and 1 Fe at 2.13 to 2.20 Å", "O4": "2 P at 1.58 and 1.61 Å (144° apart)", "O6": "1 P at 1.50 Å and 1 Zn at 1.95 Å (P–O–Zn 153°)", "O7": "1 P at 1.53 Å and 2 Fe at 2.04 and 2.22 Å"}, "shortest_distances_of_other_pairs_Å": {"Zn–Fe": 3.22, "Fe–Fe": 3.32}, "lowest_mixture_of_other_formulas": [{"formula": "Fe2P2O7", "space_group": "P2_1/c", "share_of_atoms": 0.5, "formation_energy_eV_per_atom": -2.231, "structure_is_from": "the Materials Project"}, {"formula": "Zn2P2O7", "space_group": "Pbcm", "share_of_atoms": 0.5, "formation_energy_eV_per_atom": -2.282, "structure_is_from": "the Materials Project"}], "energy_above_that_mixture_meV_per_atom": 2}, "structure": {"cell": {"a": 7.001, "b": 8.431, "c": 9.014, "beta": 112.34}, "sites": [["Zn", "4e", 0.1968, 0.0587, 0.3166], ["Fe", "4e", 0.2655, 0.0669, 0.8901], ["P", "4e", 0.0317, 0.7236, 0.969], ["P", "4e", 0.4373, 0.7355, 0.2571], ["O", "4e", 0.0126, 0.0901, 0.6532], ["O", "4e", 0.0493, 0.6149, 0.3978], ["O", "4e", 0.1249, 0.2312, 0.4505], ["O", "4e", 0.2485, 0.6749, 0.1005], ["O", "4e", 0.3806, 0.2394, 0.2966], ["O", "4e", 0.3872, 0.6052, 0.8067], ["O", "4e", 0.4661, 0.6061, 0.3821]], "relaxed_in": "r²SCAN+U (U = 2.5 eV on Fe)", "before_relaxation": {"source": "a calculated one from the Materials Project", "space_group": "P2_1/c", "cell": {"a": 7.086, "b": 8.505, "c": 9.203, "beta": 112.53}, "sites": [["Zn", "4e", 0.1961, 0.058, 0.3173], ["Fe", "4e", 0.2676, 0.069, 0.8931], ["P", "4e", 0.0337, 0.7256, 0.9696], ["P", "4e", 0.4384, 0.7338, 0.2576], ["O", "4e", 0.0122, 0.0918, 0.6513], ["O", "4e", 0.0524, 0.6129, 0.3988], ["O", "4e", 0.1231, 0.2334, 0.4518], ["O", "4e", 0.2487, 0.6765, 0.1014], ["O", "4e", 0.3814, 0.2405, 0.2973], ["O", "4e", 0.3899, 0.6097, 0.8134], ["O", "4e", 0.4712, 0.5999, 0.3776]]}}, "notes_on_the_results": {"notes": ["Through its 5 O, Zn shares edges with 2 Fe, and corners with 5 P. Through its 6 O, Fe shares edges with 2 Zn and 1 Fe, and corners with 6 P. Through its 4 O, P1 shares corners with 3 Zn, 3 Fe and 1 P (P–O–P 144°). Through its 4 O, P2 shares corners with 2 Zn, 3 Fe and 1 P (P–O–P 144°).", "The Zn₂P₂O₇ in the mixture lies 3 meV per atom below a measured form, which is in space group C2/c (COD 2310787).", "Another structure of this formula, one from the Materials Project in space group P-1, lies 4 meV per atom above the crystal, which counts as a tie, and has nearly the same volume.", "Occupations of the d shells' natural orbitals, out of 1 for each spin, with U = 2.5 eV on Fe: Fe, majority 1.00 × 3, 0.99 × 2 and minority 0.99, 0.10, 0.07, 0.03, 0.02.", "The electrons with a U may settle in several states, and this is the lowest that a search found in this cell.", "The band gap is indirect, from the zone-boundary point k = (0.5, 0.5, 0) to Γ. The least direct gap lies at Γ. Here k is in the reciprocal axes of the conventional cell."]}, "run_times": {"relaxation_and_ground_state": ["The learned potential PET-OMat, first guess at the structure, which DFT may not use (44 atoms): 13 s on 4 vCPUs (AMD EPYC).", "r²SCAN+U single point, 24 runs: from 10 s (44 atoms, 24 k-points, light settings) to 1.9 min (44 atoms, 72 k-points, spin-polarised) on 16 vCPUs, summing to 14 min.", "r²SCAN+U search for the lowest filling of the orbitals, 2 runs (44 atoms, 6 k-points, spin-polarised, light settings): 74 s to 65 min each on 4 vCPUs (AMD EPYC).", "r²SCAN+U relaxation (44 atoms, 24 k-points, spin-polarised, 7 steps): 95 s on 16 vCPUs (Intel Xeon).", "r²SCAN+U single point with band energies, 2 runs (44 atoms, 72 k-points, spin-polarised): 72 s (bands at 44 k-points) and 94 s (bands at 106 k-points) on 16 vCPUs (AMD EPYC).", "Together these used 9.3 vCPU-hours."]}}